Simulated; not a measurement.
{"formula": "WS8Cl6", "space_group": "P-1", "property": "relaxed structure and formation energy", "method": {"name": "r²SCAN+rVV10", "program": "dft", "known_error": "On crystals of molecules or chains in our tests, it missed measured formation enthalpies by 0.07 eV per atom and volumes by 3% on average. Its competing phases and elements may have used any of our builds. Put on one zero, their energies agreed within 0.13 meV per atom in nine of ten, but about one magnetic run in fifty ended in another state."}, "notes": ["The values with spin–orbit coupling rest on a further run, with no atom moved. All the others leave it out.", "The hull is built from a list of measured and predicted phases of these elements, in the same method. Most of those were relaxed by a learned potential and then loosely by DFT, which in a few left the potential's cell as it was.", "Without a U, a chloride of W may be bound much too strongly: in our one test, r²SCAN+rVV10 made the formation energy of WCl₅ 25% more negative than its measured enthalpy (NIST-JANAF tables).", "In our tests the cohesive energies of 22 transition metals missed by 0.4 eV per atom on average, and a compound carries its elements' errors in proportion.", "The cohesive energy is relative to free atoms, and not to free molecules.", "A label such as S1 counts that element's sites, in the structure's order.", "The formation energy is relative to bcc W, orthorhombic S₈ and Cl₂ molecules.", "Our list of phases has no other structure of this formula, so none was compared."], "caution": "Some of these results are doubtful; see the notes after them.", "structure": {"cell": {"a": 7.902, "b": 7.916, "c": 12.386, "alpha": 97.28, "beta": 101.25, "gamma": 90.04}, "sites": [["W", "2i", 0.213, 0.2238, 0.3933], ["S", "2i", 0.0572, 0.2429, 0.8334], ["S", "2i", 0.1211, 0.4909, 0.9009], ["S", "2i", 0.2295, 0.0852, 0.9148], ["S", "2i", 0.2623, 0.5982, 0.8031], ["S", "2i", 0.37, 0.8143, 0.1104], ["S", "2i", 0.3771, 0.6162, 0.2042], ["S", "2i", 0.4198, 0.0266, 0.8252], ["S", "2i", 0.4808, 0.41, 0.1256], ["Cl", "2i", 0.065, 0.8668, 0.6114], ["Cl", "2i", 0.1253, 0.5007, 0.3935], ["Cl", "2i", 0.1589, 0.1879, 0.2028], ["Cl", "2i", 0.2609, 0.2574, 0.5827], ["Cl", "2i", 0.3042, 0.9481, 0.3929], ["Cl", "2i", 0.4914, 0.3141, 0.3984]], "relaxed_in": "r²SCAN+rVV10", "before_relaxation": {"source": "a measured one from the Crystallography Open Database", "space_group": "P-1", "cell": {"a": 7.901, "b": 7.923, "c": 12.696, "alpha": 97.08, "beta": 100.5, "gamma": 90.26}, "sites": [["W", "2i", 0.2129, 0.2233, 0.3934], ["S", "2i", 0.0554, 0.2434, 0.8385], ["S", "2i", 0.1216, 0.4898, 0.9027], ["S", "2i", 0.2257, 0.0892, 0.92], ["S", "2i", 0.2595, 0.5912, 0.803], ["S", "2i", 0.3794, 0.8158, 0.1097], ["S", "2i", 0.3853, 0.6244, 0.2047], ["S", "2i", 0.4114, 0.0262, 0.8308], ["S", "2i", 0.4859, 0.4162, 0.1289], ["Cl", "2i", 0.0648, 0.858, 0.6102], ["Cl", "2i", 0.135, 0.5003, 0.3945], ["Cl", "2i", 0.162, 0.189, 0.2095], ["Cl", "2i", 0.2582, 0.2548, 0.5764], ["Cl", "2i", 0.2948, 0.9477, 0.3928], ["Cl", "2i", 0.4908, 0.3051, 0.3984]]}}, "values": {"formation_energy_eV_per_atom": -0.525, "energy_above_hull_meV_per_atom": 0, "cohesive_energy_eV_per_atom": 3.25, "band_gap_eV": 0.66, "gap_is_direct": true, "least_direct_gap_eV": 0.66, "density_g_per_cm3": 2.88, "volume_Å3_per_atom": 25.12, "magnetic_order": "none", "formation_energy_with_spin_orbit_eV_per_atom": -0.522, "band_gap_with_spin_orbit_eV": 0.58, "least_direct_gap_with_spin_orbit_eV": 0.58, "dimensions_of_bonding": 0, "is_polar": false, "nearest_neighbours_Å": {"S–S": 2.05, "W–Cl": 2.28}, "neighbours": {"W": "6 Cl (1 at 2.28, 1 at 2.29 and 4 at 2.30 Å) [WCl₆ octahedron]", "S1, S2, S3, S4, S5, S6, S7 and S8": "2 S at 2.05 to 2.06 Å (108 to 109° apart)", "Cl1, Cl2, Cl3, Cl4, Cl5 and Cl6": "1 W at 2.28 to 2.30 Å"}, "lowest_mixture_of_other_formulas": [{"formula": "S", "share_of_atoms": 0.533}, {"formula": "WCl6", "space_group": "R-3", "share_of_atoms": 0.467, "formation_energy_eV_per_atom": -1.119, "structure_is_from": "the Materials Project"}], "energy_above_that_mixture_meV_per_atom": -3}, "measured": ["Measured at an unlisted temperature: a = 7.901 Å, b = 7.923 Å, c = 12.696 Å, α = 97.08°, β = 100.50° and γ = 90.26° (Acta Crystallographica C 45, 1287, 1989; COD 2020248). The relaxed volume is 2.8% smaller. In the measured cell, the relaxed fractional coordinates put every atom within 0.11 Å of its measured place.", "Measured: volume 25.84 Å³/atom (diffraction)."], "notes_on_the_results": {"notes": ["DFT reaches this structure both by itself and after a learned potential has taken the relaxation's first steps. No distortion of lower symmetry was looked for, except any that an order of spins or orbitals brings, so the crystal may be unstable against one.", "With a gap as narrow as this crystal's, r²SCAN+rVV10 can put the wrong valley lowest, as it does in Ge.", "The strongest bonds, judged by their lengths, form separate S₈ and WCl₆ groups, and the shortest contact between those is S–S at 3.38 Å. That joins two of one kind of part, and not parts of different kinds.", "No moments survive from a start with parallel spins.", "The band gap is direct, at the zone-boundary point k = (0.5, 0, −0.5). The conduction bands are as low at the zone-boundary point k = (0, 0.5, 0), to within 0.01 eV. Here k is in the reciprocal axes of the conventional cell.", "In our tests on crystals of molecules, so narrow a gap in r²SCAN+rVV10 was typically 25 to 40% narrower than HSE06's."]}, "run_times": {"relaxation_and_ground_state": ["The learned potential PET-MAD, first guess at the structure, which DFT may not use (30 atoms): 21 s on 4 vCPUs (AMD EPYC).", "r²SCAN+rVV10 single point, 5 runs (30 atoms): from 8 s (18 k-points) to 22 s (64 k-points) on 16 vCPUs, summing to 83 s.", "r²SCAN+rVV10 relaxation, 4 runs (30 atoms): from 16 s (18 k-points, 5 steps) to 25 s (60 k-points, 2 steps) on 16 vCPUs (AMD EPYC), summing to 78 s.", "r²SCAN+rVV10 single point with band energies, 2 runs (30 atoms, 36 k-points): 57 s (bands at 46 k-points) and 65 s (bands at 116 k-points) on 16 vCPUs (Intel Xeon).", "r²SCAN+rVV10+SOC single point with band energies (30 atoms, 18 k-points, bands at 12 k-points): 29 s on 16 vCPUs (Intel Xeon).", "Together these used 85 vCPU-minutes."]}}